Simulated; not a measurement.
{"formula": "La2IrPdP2O2", "space_group": "P-4m2", "property": "relaxed structure and formation energy", "method": {"name": "r²SCAN", "program": "dft", "known_error": "On compounds other than oxides and halides in our tests, it missed measured formation enthalpies by 0.06 eV per atom and volumes by 1.6% on average. Its competing phases and elements may have used any of our builds. Put on one zero, their energies agreed within 0.13 meV per atom in nine of ten, but about one magnetic run in fifty ended in another state."}, "notes": ["A learned potential took the relaxation's first steps, and DFT finished it. No distortion of lower symmetry was looked for, except any that an order of spins or orbitals brings, so the crystal may be unstable against one.", "The values with spin–orbit coupling rest on a further run, with no atom moved. All the others leave it out.", "The hull is built from a list of measured and predicted phases of these elements, in the same method. Most of those were relaxed by a learned potential and then loosely by DFT, which in a few left the potential's cell as it was.", "In our tests the cohesive energies of 22 transition metals missed by 0.4 eV per atom on average, and a compound carries its elements' errors in proportion.", "The states at the Fermi level are averaged over about 0.1 eV.", "A label such as O1 counts that element's sites, in the structure's order.", "Our list of phases has no other structure of this formula, so none was compared."], "values": {"formation_energy_eV_per_atom": -2.11, "energy_above_hull_meV_per_atom": 46, "cohesive_energy_eV_per_atom": 6.05, "band_gap_eV": 0.0, "states_at_fermi_level_per_eV_per_atom": 0.44, "unenhanced_sommerfeld_coefficient_mJ_per_K2_per_mol_of_atoms": 1.05, "density_g_per_cm3": 7.82, "volume_Å3_per_atom": 17.8, "magnetic_order": "none", "formation_energy_with_spin_orbit_eV_per_atom": -2.109, "band_gap_with_spin_orbit_eV": 0.0, "states_at_fermi_level_with_spin_orbit_per_eV_per_atom": 0.41, "dimensions_of_bonding": 3, "is_polar": false, "nearest_neighbours_Å": {"Ir–P": 2.38, "La–O": 2.38, "Pd–P": 2.38}, "neighbours": {"La": "4 O at 2.38 Å and 4 P at 3.43 Å", "Ir": "4 P at 2.38 Å and 4 Pd at 2.91 Å [IrP₄ tetrahedron, angles 105 to 120°]", "Pd": "4 P at 2.38 Å and 4 Ir at 2.91 Å [PdP₄ tetrahedron, angles 105 to 120°]", "P": "2 Ir at 2.38 Å, 2 Pd at 2.38 Å and 4 La at 3.43 Å", "O1": "4 La at 2.38 Å", "O2": "4 La at 2.38 Å"}, "shortest_distances_of_other_pairs_Å": {"La–Ir": 3.64, "La–Pd": 3.64, "La–La": 3.77}, "lowest_mixture_of_other_formulas": [{"formula": "LaIrPO", "space_group": "P4/nmm", "share_of_atoms": 0.406, "formation_energy_eV_per_atom": -2.183, "structure_is_from": "Alexandria"}, {"formula": "La2Pd4P3", "space_group": "I-4m2", "share_of_atoms": 0.281, "formation_energy_eV_per_atom": -1.188, "structure_is_by_analogy": true}, {"formula": "La2O3", "space_group": "P-3m1", "share_of_atoms": 0.156, "formation_energy_eV_per_atom": -3.683, "structure_is_from": "the Materials Project"}, {"formula": "La3O3(PO4)", "space_group": "C2/m", "share_of_atoms": 0.086, "formation_energy_eV_per_atom": -3.499, "structure_is_from": "the Materials Project"}, {"formula": "IrP2", "space_group": "P2_1/c", "share_of_atoms": 0.07, "formation_energy_eV_per_atom": -0.829, "structure_is_from": "the Materials Project"}], "energy_above_that_mixture_meV_per_atom": 46}, "structure": {"cell": {"a": 4.117, "c": 8.403}, "sites": [["La", "2g", 0, 0.5, 0.3572], ["Ir", "1a", 0, 0, 0], ["Pd", "1b", 0.5, 0.5, 0], ["P", "2g", 0, 0.5, 0.8583], ["O", "1c", 0.5, 0.5, 0.5], ["O", "1d", 0, 0, 0.5]], "relaxed_in": "r²SCAN", "before_relaxation": {"source": "a calculated one from the Open Quantum Materials Database", "space_group": "P-4m2", "cell": {"a": 4.123, "c": 8.358}, "sites": [["La", "2g", 0, 0.5, 0.3573], ["Ir", "1a", 0, 0, 0], ["Pd", "1b", 0.5, 0.5, 0], ["P", "2g", 0, 0.5, 0.8546], ["O", "1c", 0.5, 0.5, 0.5], ["O", "1d", 0, 0, 0.5]]}}, "notes_on_the_results": {"notes": ["Through its 4 P and 4 O, La shares faces with 4 La, edges with 4 La, 2 Ir and 2 Pd, and corners with 4 La, 4 Ir and 4 Pd. Through its 4 P, Ir shares edges with 4 La and 4 Pd, and corners with 8 La and 4 Ir (Ir–P–Ir 120°). Through its 4 P, Pd shares edges with 4 La and 4 Ir, and corners with 8 La and 4 Pd (Pd–P–Pd 120°).", "The formation energy is relative to double hcp La, fcc Ir, fcc Pd (ferromagnetic in r²SCAN, unlike the real metal; the moments lower that metal by about 10 meV per Pd atom), black P (measured enthalpies usually start from red P or else from white P, which lies higher) and O₂ molecules.", "No lower state came from starting with parallel or opposed spins."]}, "run_times": {"relaxation_and_ground_state": ["The learned potential PET-MAD, first guess at the structure, which DFT may not use (8 atoms): 15 s on 4 vCPUs (AMD EPYC).", "r²SCAN single point, 11 runs: from 10 s (8 atoms, 216 k-points, light settings) to 56 s (16 atoms, 147 k-points, spin-polarised, light settings) on 4 vCPUs (AMD EPYC), summing to 4.6 min.", "r²SCAN single point (16 atoms, 144 k-points, spin-polarised, light settings): 25 s on 16 vCPUs (AMD EPYC).", "r²SCAN relaxation (8 atoms, 294 k-points, 8 steps): 32 s on 4 vCPUs (AMD EPYC).", "r²SCAN single point with band energies (8 atoms, 294 k-points, bands at 160 k-points): 24 s on 4 vCPUs (AMD EPYC).", "r²SCAN single point with density of states (8 atoms, 128 k-points, 1,024-point k-mesh for the density of states): 20 s on 4 vCPUs (AMD EPYC).", "r²SCAN+SOC single point with density of states (8 atoms, 128 k-points, 1,024-point k-mesh for the density of states): 18 s on 16 vCPUs (AMD EPYC).", "Together these used 36 vCPU-minutes."]}}